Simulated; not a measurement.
{"formula": "NbSiTe", "space_group": "P4/nmm", "property": "relaxed structure and formation energy", "method": {"name": "r²SCAN+rVV10", "program": "dft", "known_error": "On layered crystals in our tests, it missed measured formation enthalpies by 0.08 eV per atom and volumes by 1.9% on average. Its competing phases and elements may have used any of our builds. Put on one zero, their energies agreed within 0.13 meV per atom in nine of ten, but about one magnetic run in fifty ended in another state."}, "notes": ["A learned potential took the relaxation's first steps, and DFT finished it. No distortion of lower symmetry was looked for, except any that an order of spins or orbitals brings, so the crystal may be unstable against one.", "The values with spin–orbit coupling rest on a further run, with no atom moved. All the others leave it out.", "The hull is built from a list of measured and predicted phases of these elements, in the same method. Most of those were relaxed by a learned potential and then loosely by DFT, which in a few left the potential's cell as it was.", "In our tests the cohesive energies of 22 transition metals missed by 0.4 eV per atom on average, and a compound carries its elements' errors in proportion.", "The states at the Fermi level are averaged over about 0.1 eV.", "The formation energy is relative to bcc Nb, diamond Si and trigonal Te.", "Our list of phases has no other structure of this formula, so none was compared."], "structure": {"origin_choice": 2, "cell": {"a": 3.534, "c": 10.098}, "sites": [["Nb", "2c", 0.25, 0.25, 0.1948], ["Si", "2a", 0.75, 0.25, 0], ["Te", "2c", 0.25, 0.25, 0.6635]], "relaxed_in": "r²SCAN+rVV10", "before_relaxation": {"source": "a calculated one from the Alexandria database", "space_group": "P4/nmm", "origin_choice": 2, "cell": {"a": 3.548, "c": 10.393}, "sites": [["Nb", "2c", 0.25, 0.25, 0.1907], ["Si", "2a", 0.75, 0.25, 0], ["Te", "2c", 0.25, 0.25, 0.6701]]}}, "values": {"formation_energy_eV_per_atom": -0.564, "energy_above_hull_meV_per_atom": 28, "cohesive_energy_eV_per_atom": 5.26, "band_gap_eV": 0.0, "states_at_fermi_level_per_eV_per_atom": 0.43, "unenhanced_sommerfeld_coefficient_mJ_per_K2_per_mol_of_atoms": 1.01, "density_g_per_cm3": 6.55, "volume_Å3_per_atom": 21.02, "magnetic_order": "none", "formation_energy_with_spin_orbit_eV_per_atom": -0.56, "band_gap_with_spin_orbit_eV": 0.0, "states_at_fermi_level_with_spin_orbit_per_eV_per_atom": 0.43, "dimensions_of_bonding": 2, "is_polar": false, "nearest_neighbours_Å": {"Si–Si": 2.5, "Nb–Si": 2.64, "Nb–Te": 2.88}, "neighbours": {"Nb": "4 Si at 2.64 Å, 4 Te at 2.88 Å and 4 Nb at 3.53 Å", "Si": "4 Si at 2.50 Å and 4 Nb at 2.64 Å", "Te": "4 Nb at 2.88 Å"}, "lowest_mixture_of_other_formulas": [{"formula": "Nb2SiTe4", "space_group": "P2_1/c", "share_of_atoms": 0.438, "formation_energy_eV_per_atom": -0.568, "structure_is_from": "the Materials Project"}, {"formula": "NbSi2", "space_group": "P6_422", "share_of_atoms": 0.375, "formation_energy_eV_per_atom": -0.562, "structure_is_from": "the Materials Project"}, {"formula": "Nb4SiTe4", "space_group": "Pbam", "share_of_atoms": 0.188, "formation_energy_eV_per_atom": -0.709, "structure_is_from": "the Materials Project"}], "energy_above_that_mixture_meV_per_atom": 28}, "notes_on_the_results": {"notes": ["Through its 4 Te, Nb shares edges with 4 Nb, and corners with 4 Nb (Nb–Te–Nb 120°). That count leaves out Si.", "The strongest bonds, judged by their lengths, form layers, and the shortest contact between those is Te–Te at 4.14 Å.", "No lower state came from starting with parallel or opposed spins. The first, coarse run had moments, which died in the relaxation."]}, "run_times": {"relaxation_and_ground_state": ["The learned potential PET-MAD, first guess at the structure, which DFT may not use (6 atoms): 13 s on 4 vCPUs (AMD EPYC).", "r²SCAN+rVV10 single point, 8 runs: from 7 s (6 atoms, 256 k-points, light settings) to 16 s (12 atoms, 128 k-points, spin-polarised, light settings) on 4 vCPUs (AMD EPYC), summing to 88 s.", "r²SCAN+rVV10 single point, 2 runs (12 atoms, 128 k-points, spin-polarised, light settings): 9 to 11 s each on 16 vCPUs (AMD EPYC).", "r²SCAN+rVV10 relaxation, 3 runs (6 atoms): from 9 s (726 k-points, 5 steps) to 11 s (288 k-points, spin-polarised, 6 steps) on 16 vCPUs (AMD EPYC), summing to 30 s.", "r²SCAN+rVV10 single point with band energies (6 atoms, 384 k-points, bands at 168 k-points): 7 s on 16 vCPUs (AMD EPYC).", "r²SCAN+rVV10 single point with density of states (6 atoms, 128 k-points, 1,024-point k-mesh for the density of states): 12 s on 4 vCPUs (AMD EPYC).", "r²SCAN+rVV10+SOC single point with density of states (6 atoms, 128 k-points, 1,024-point k-mesh for the density of states): 10 s on 16 vCPUs (AMD EPYC).", "Together these used 25 vCPU-minutes."]}}